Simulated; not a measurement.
{"formula": "MgRh2Se4", "space_group": "Fd-3m", "property": "elastic stiffness", "method": {"name": "r²SCAN, from the stresses under strains of about 1% with the atoms relaxed, at 0 K", "program": "dft", "known_error": "In our tests of r²SCAN on semiconductors and insulators without moments, the bulk modulus was typically 6% from the measured one (167 crystals), and the shear modulus 4%, mostly too high (57)."}, "notes": ["The constants are the independent ones, in Voigt's notation.", "The first three moduli are a polycrystal's, as Hill's means of Reuss's and Voigt's bounds, and they give the sound speeds and the Debye temperature. The hydrostatic bulk modulus is a single crystal's, in the limit of zero pressure. The minimum conductivity is Cahill's estimate of what vibrations alone would carry in the same solid fully disordered, at high temperature, and isn't the crystal's.", "An elastically stable crystal can still have unstable vibrations."], "structure": {"origin_choice": 2, "cell": {"a": 10.62}, "sites": [["Mg", "8a", 0.125, 0.125, 0.125], ["Rh", "16d", 0.5, 0.5, 0.5], ["Se", "32e", 0.2653, 0.2653, 0.2653]], "relaxed_in": "r²SCAN", "starting_structure": "a calculated one from the Alexandria database"}, "values": {"bulk_modulus_GPa": 88.4, "shear_modulus_GPa": 31.5, "young_modulus_GPa": 84.5, "poisson_ratio": 0.34, "elastically_stable": true, "elastic_constants_GPa": {"C11": 118, "C12": 73.7, "C44": 40.0}, "density_g_per_cm3": 6.06, "hydrostatic_bulk_modulus_GPa": 88.4, "bulk_modulus_bounds_GPa": [88.4, 88.4], "shear_modulus_bounds_GPa": [30.2, 32.8], "universal_anisotropy_index": 0.43, "bulk_over_shear_modulus": 2.8, "young_moduli_along_x_y_z_GPa": [61.2, 61.2, 61.2], "linear_compressibilities_along_x_y_z_per_TPa": [3.77, 3.77, 3.77], "longitudinal_sound_speed_km_per_s": 4.64, "transverse_sound_speed_km_per_s": 2.28, "mean_sound_speed_km_per_s": 2.56, "debye_temperature_K": 275, "minimum_lattice_thermal_conductivity_W_per_m_K": 0.66}, "ground_state": {"method": "r²SCAN", "program": "dft", "energy_above_hull_meV_per_atom": 32, "magnetic_order": "none"}, "notes_on_the_results": {"notes": ["The remaining notes are on the crystal's structure and ground state.", "At its size, the gap in r²SCAN is typically 20 to 40% too narrow, by our tests, and can be under half the real one."]}, "run_times": {"this_property": ["r²SCAN relaxation in a fixed cell for the elastic constants, 2 runs (14 atoms, 4×4×4 k-mesh, 3 steps): 13 to 14 s each on 16 vCPUs (AMD EPYC).", "r²SCAN relaxation in a fixed cell for the elastic constants (14 atoms, 4×4×4 k-mesh, 2 steps): 15 s on 4 vCPUs (AMD EPYC).", "Together these used 8.2 vCPU-minutes."]}}